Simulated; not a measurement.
{"what": "One Xe atom of 14.3 eV hits bare Pt(111), at 45° from the normal, as an ion from a plasma would", "aimed_at": "point 3 of an evenly scattered sequence, travelling at 234° from the x axis", "series": "Other records change one of the energy, the projectile, the angle, the aim and the surface.", "method": "Born–Oppenheimer dynamics on r²SCAN forces from plane-wave PAW DFT in VASP, at a cutoff of 400 eV, with the PAW files Pt and Xe_GW, the Γ point, Gaussian smearing of 0.2 eV and no dipole correction. Our script moved the atoms by velocity Verlet, with a varying time step. The slab was relaxed in r²SCAN, to forces of 0.02 eV/Å, and starts at rest, with no thermal or zero-point motion. The Xe arrives as a neutral atom with 14.3 eV far from the surface, and stands for an ion that has been neutralised on its way in. The atoms at the slab's back are on weak springs, with friction and a mass of at least 16 daltons, so that they take up the shock as a deep solid would. Atoms over 5.5 Å to the side of the first contact have a weaker friction, which takes up what would have spread sideways, unless the projectile has touched them or they're off their sites. Spin-polarised states are tried as atoms come loose, but only for H and for those with two or more unpaired electrons when free, and not always for fast ones, which can be taken out from 1 Å beyond a bond's length. If a trial's state is lower, and the atom or group that gains the moment is loose, that gets the difference back as motion, having been pulled back by too high a state. Otherwise the difference is lost. Whatever comes clear of the slab is taken out of the cell, and its energy is corrected for the rest of its way by calculating it and the slab apart. The run ends 60 fs after the last atom had 1 eV or was on its way out, or at a limit of time or steps. It goes on for up to 510 fs after the hardest collision while a halogen, or a projectile heavier than He, is driven in and most of the energy is potential, since it may then rebound. If a bond has changed, an atom other than H is over 2 Å from its place, or the slab has gained or lost an atom, it's then relaxed with its back held, which is a sudden quench.", "surface": "The slab was cut from the bulk crystal, with 5 atomic layers. The lowest 2 are held at the bulk's places. For this impact it was repeated sideways, to 2.33 times the area. The cell is Pt₁₄₀, over 187 Å², and 9.0 Å thick. Here only 28 atoms count as its back, and the rest are free.", "known_errors": "This is one trajectory, and no yield or mean. The first collision changes smoothly with the aim and the energy, but what leaves and what damage stays can change wholly with a shift of a few tenths of an Å, as a real surface's vibrations would bring. The surface is undamaged, where one under a plasma is soon disordered. The electrons stay in their ground state, so an ion's neutralisation energy and any heating of the electrons are left out. The usual cells' sizes and frictions were tested with the learned potential NEP89 and a ZBL repulsion, on 780 impacts of Ar at 25 to 75 eV on 13 surfaces, against cells of about 800 to 1,500 atoms, which for the amorphous ones were wider but no deeper. The projectile's fate was the same in 97%, and the energy that it kept differed by a mean 0.4% of the impact's. Where either cell lost an atom off its top, both lost as many in about 70%. The counts of broken bonds differed by 28% of their mean. In r²SCAN this method passed our check against measured scattering and trapping of noble gases on Pt and W, which doesn't test damage or sputtering. For Xe of 4 to 14 eV on Pt(111), the 89 of 96 trajectories that left at the measured angles lost a mean 47% of their energy, against 53% measured at 800 K (Rettner, Barker and Bethune, Phys. Rev. Lett. 67, 2183 (1991), read off a later replot). Their mean error was 11% of the loss, and 34% of its larger changes, of which 94% had the right sign. That met the mark that we had set beforehand. Of He atoms of 8, 15 and 25 eV on W(100), in a narrower cell of 64 atoms with the c(2×2) reconstruction, 0 of 32, 4 of 32, 9 of 32 weren't reflected, which a thin slab and a short run overstate, against 1%, 6%, 20% measured (van Gorkum and Kornelsen, Radiat. Eff. 52, 25 (1980)). That met the mark that we had set beforehand.", "depths": "Depths count down from the host's top, which is the highest atom of its own elements in the slab at rest, outside any loose molecule, and are negative above that. Bonds are judged by distance.", "first_atoms_near_the_line_of_flight_in_r²SCAN": [{"atom": "Pt", "depth_Å": 0.0, "off_the_line_by_Å": 1.08, "bonded_to": "9 Pt", "its_shortest_bond_Å": 2.77, "Bader_charge_e": -0.05}, {"atom": "Pt", "depth_Å": 0.0, "off_the_line_by_Å": 1.87, "bonded_to": "9 Pt", "its_shortest_bond_Å": 2.77, "Bader_charge_e": -0.05}, {"atom": "Pt", "depth_Å": 0.0, "off_the_line_by_Å": 1.25, "bonded_to": "9 Pt", "its_shortest_bond_Å": 2.77, "Bader_charge_e": -0.05}, {"atom": "Pt", "depth_Å": 2.33, "off_the_line_by_Å": 1.53, "bonded_to": "12 Pt", "its_shortest_bond_Å": 2.77, "Bader_charge_e": 0.04}], "outcome_in_r²SCAN": "The Xe is reflected, and keeps 7.26 eV (50.7% of its energy). Nothing else leaves within 339 fs. No bond is left broken or new.", "the_trajectory_in_r²SCAN": {"fs": 339, "steps": 89, "the_projectile's_greatest_depth_Å": -1.55, "its_closest_approaches_Å": {"Pt": 2.02}, "what_came_clear": [{"what": "Xe", "through": "the top", "clear_after_fs": 280, "kinetic_energy_far_away_eV": 7.26, "degrees_from_the_normal": 55, "turned_by_degrees": 82, "cost_of_the_rest_of_its_way_when_taken_out_eV": 0.04}], "greatest_kinetic_energy_of_one_of_the_slab's_atoms_eV": {"Pt": {"in_the_trajectory": 4.06, "from_a_head-on_collision_of_two_free_atoms": 13.75}}, "where_the_energy_is_at_the_end_eV": {"the_motion_of_all_that_left": 7.26, "the_motion_of_all_that_stayed": 2.66, "potential_energy": 2.49, "taken_up_by_friction": 1.9, "lost_by_the_total's_error": -0.01}, "some_steps": {"columns": ["fs", "the projectile's depth, Å", "its kinetic energy, eV", "its nearest atom, Å", "the slab's kinetic energy, eV", "the potential energy, eV"], "rows": [[1.3, -4.23, 14.37, "Pt 4.45", 0.0, -0.07], [16.5, -3.73, 14.41, "Pt 3.86", 0.0, -0.11], [30.6, -3.27, 14.42, "Pt 3.35", 0.0, -0.11], [44.8, -2.81, 14.28, "Pt 2.90", 0.0, 0.02], [59.0, -2.35, 13.64, "Pt 2.55", 0.01, 0.66], [73.9, -1.93, 11.92, "Pt 2.38", 0.12, 2.26], [90.7, -1.6, 6.95, "Pt 2.02", 1.38, 6.01], [94.8, -1.56, 5.96, "Pt 2.02", 2.28, 6.1], [133.6, -1.94, 6.95, "Pt 2.61", 3.43, 3.9], [173.5, -2.67, 7.41, "Pt 3.00", 3.01, 3.82], [232.6, -3.8, 7.35, "Pt 4.14", 1.94, 4.15], [272.2, -4.56, 7.3, "Pt 4.66", 2.15, 3.69], [315.3, null, null, null, 2.42, 3.05]]}}, "the_hardest_collision": {"about": "The step with the greatest force on the projectile, before anything had left. Its potential energy counts from the slab at rest and the projectile far away, and is a single point in each method on r²SCAN's structures. ", "fs": 94.8, "depth_Å": -1.56, "nearest_atom": "Pt", "distance_Å": 2.02, "r²SCAN_force_eV_per_Å": 20.8, "the_projectile's_kinetic_energy_eV": 5.96, "potential_energy_eV": {"r²SCAN": 6.1, "r²SCAN+rVV10": 5.75, "PBEsol": 5.33, "RPBE": 7.11}, "the_methods'_spread": "1.78 eV, which is 12% of the impact's energy"}, "starting_structure": {"about": "36 atoms at and beneath the first contact, relaxed in r²SCAN. All places are in Cartesian Å, with x and y from the aim, and z from the host's top. The line of flight crosses x = y = 0 at z = 2.00.", "cell": [[14.422, 2.776, 0.0], [-9.615, 11.102, 0.0], [0.0, 0.0, 23.0]], "atoms": ["Pt 2.43 2.64 0.00", "Pt 0.03 -1.53 0.00", "Pt -2.37 -0.14 0.00", "Pt -2.37 2.64 0.00", "Pt 4.84 1.25 0.00", "Pt 2.44 -2.91 0.00", "Pt 2.44 5.41 0.00", "Pt 4.84 4.03 0.00", "Pt 0.03 -4.30 0.00", "Pt -4.78 1.25 0.00", "Pt 0.03 1.25 0.00", "Pt 2.44 -0.14 0.00", "Pt 0.03 4.03 0.00", "Pt 4.84 -1.52 0.00", "Pt -2.37 -2.91 0.00", "Pt -2.37 5.41 0.00", "Pt 1.64 1.25 -2.33", "Pt -0.77 -0.13 -2.33", "Pt -0.77 2.64 -2.33", "Pt 1.63 -1.52 -2.33", "Pt 1.64 4.03 -2.33", "Pt 4.04 -0.13 -2.33", "Pt 4.04 2.64 -2.33", "Pt -3.17 1.25 -2.33", "Pt -0.77 -2.91 -2.33", "Pt -3.17 -1.52 -2.33", "Pt -0.77 5.42 -2.33", "Pt -3.17 4.03 -2.33", "Pt 4.04 -2.91 -2.33", "Pt 1.64 -4.30 -2.33", "Pt 0.83 -0.13 -4.62", "Pt 0.83 2.64 -4.62", "Pt -1.57 1.26 -4.62", "Pt 3.24 1.26 -4.62", "Pt -1.57 -1.52 -4.62", "Pt 3.24 -1.52 -4.62"]}, "run_times": ["r²SCAN relaxation in VASP (140 atoms): 4,048 s on 32 vCPUs (AMD EPYC).", "single points of a free atom or molecule in VASP, in several spin states (r²SCAN) (1 atoms): 139 s on 16 vCPUs (AMD EPYC).", "a leg of a r²SCAN trajectory in VASP (141 atoms): 10,252 s on 32 vCPUs (AMD EPYC).", "single points in VASP (r²SCAN, r²SCAN+rVV10, PBEsol, RPBE), 2 runs (140 to 141 atoms): 1,139 to 1,190 s each on 32 vCPUs (Intel Xeon).", "single points of a free atom or molecule in VASP, in several spin states (r²SCAN, r²SCAN+rVV10, PBEsol, RPBE) (1 atoms): 111 s on 16 vCPUs (AMD EPYC).", "r²SCAN single point in VASP, with Bader's charges by critic2 (140 atoms): 1,088 s on 32 vCPUs (Intel Xeon)."]}